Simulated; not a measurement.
{"formula": "Ba2SrBN3", "space_group": "P4/mmm", "property": "Bader charges", "method": {"name": "r²SCAN, with Bader's analysis of the density", "program": "our DFT code", "known_error": "In our tests on over 100 crystals, our DFT code's and VASP's mean charges of an element differed by 0.01 e in the median, and by about 0.3 e at most, in perchlorates, where our DFT code's match a calculation with all the electrons."}, "notes": ["Sites are numbered by element in the order of the structure's list, and are given only where an element's atoms differ by 0.05 e or more.", "A Bader charge is not an oxidation state: in a salt it's usually smaller, and in an alloy it also counts how the atoms share the space.", "Our own script averages the atoms' charges, and gives any maximum of the density on a bond between two like atoms of a non-metal or metalloid to those atoms.", "The remaining notes are on the crystal's structure and ground state.", "The gap in r²SCAN is typically 20 to 30% too narrow, by our tests."], "values": {"mean_charges_e": {"Ba": 1.35, "Sr": 1.5, "B": 2.05, "N": -2.08}, "charges_of_unlike_sites_e": {"N1": -1.91, "N2": -2.17}, "mean_basin_volumes_Å3": {"Ba": 25.8, "Sr": 19.4, "B": 3.9, "N": 21.3}}, "structure": {"cell": {"a": 4.027, "c": 8.561}, "sites": [["Ba", "2g", 0, 0, 0.2906], ["Sr", "1c", 0.5, 0.5, 0], ["B", "1d", 0.5, 0.5, 0.5], ["N", "1a", 0, 0, 0], ["N", "2h", 0.5, 0.5, 0.342]], "relaxed_in": "r²SCAN", "starting_structure": "a calculated one, made by putting other elements into a structure from the Materials Project or the Crystallography Open Database and relaxing it with the learned potential PET-OMat"}, "ground_state": {"method": "r²SCAN", "program": "our DFT code", "energy_above_hull_meV_per_atom": 11, "magnetic_order": "none"}, "run_times": {"this_property": ["Our DFT code, r²SCAN single point with Bader charges (7 atoms, 294 k-points): 7 s on 4 vCPUs (AMD EPYC)."]}}